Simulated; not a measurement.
{"formula": "BaY2In3", "space_group": "P4/mmm", "property": "orbital make-up of the electronic states", "method": {"name": "r²SCAN, with Löwdin's projections of the states", "program": "our DFT code", "known_error": "In our tests on 61 crystals, our DFT code and VASP agreed within 0.05 eV on a centre and 1 point on a share nine times in ten, but another choice of orbitals often changes a share by 10 to 60% of itself, and typically moves a centre by 0.1 eV, or by 0.3 for an early metal's d and 0.7 for a metal's p."}, "notes": ["Our DFT code projects the states on free atoms' orbitals, made orthogonal by Löwdin's method, and our own script averages over energy, so counts and shares are approximate.", "A shell's centre is the mean energy of the middle 80% of its filled states, over all its element's atoms, and its marks are the means around their 10% and 90% points. Its count includes its share of the bonds, so a formally empty shell has one too.", "Energies are from the Fermi level, and states are counted down to −17 eV. A shell may have gaps between its marks, so its centre is a mean and needn't be a level. Weight in a distant band can pull a mark far out, and the centre too.", "Densities of states are of both spins, and are converged to about 5%, except beside narrow peaks and in dips. Those at the Fermi level are averaged over about 0.1 eV, so beside a steep edge they take in its tail.", "The rest of the states lies in shells that aren't named, such as most elements' outer s, or in no orbital, as between the atoms. Most metals' empty p shells aren't projected on, so their neighbours' counts and shares take in part of that weight.", "The empty d shell of Ba is projected on for the shares, and not for the counts.", "The d shells of Ba and Y are wide enough to take in part of the neighbours' states, so their weight in the filled states and at the Fermi level can be too high.", "These states are calculated without spin–orbit coupling, which would split Ba 5p and In 5p."], "structure": {"cell": {"a": 3.881, "c": 11.956}, "sites": [["Ba", "1a", 0, 0, 0], ["Y", "2g", 0, 0, 0.3479], ["In", "1d", 0.5, 0.5, 0.5], ["In", "2h", 0.5, 0.5, 0.2044]], "relaxed_in": "r²SCAN", "starting_structure": "a calculated one from the Alexandria database"}, "values": {"filled_shells": {"Ba 5p": {"electrons_per_atom": 5.9, "centre_eV": -14.18, "lower_mark_eV": -14.7, "upper_mark_eV": -13.8}, "Y 4d": {"electrons_per_atom": 2.1, "centre_eV": -2.03, "lower_mark_eV": -5.5, "upper_mark_eV": -0.3}, "In 5s": {"electrons_per_atom": 1.3, "centre_eV": -5.51, "lower_mark_eV": -7.0, "upper_mark_eV": -2.8}, "In 5p": {"electrons_per_atom": 2.4, "centre_eV": -1.83, "lower_mark_eV": -5.0, "upper_mark_eV": -0.5}}, "states_at_the_fermi_level_per_eV_per_atom": 0.63, "mean_states_per_eV_per_atom_in_ranges_from_the_fermi_level": {"−1.5 to 0 eV": 0.62, "−0.3 to 0 eV": 0.53, "0 to 0.3 eV": 0.58, "0 to 1.5 eV": 0.91}, "shares_at_the_fermi_level_percent": {"Y 4d": 44, "In 5p": 28, "Ba 5d": 18, "In 5s": 4, "the rest": 6}, "states_at_the_fermi_level_per_eV_per_atom_of_its_element": {"Ba 5d": 0.66, "Y 4d": 0.83, "In 5s": 0.056, "In 5p": 0.35}}, "ground_state": {"method": "r²SCAN", "program": "our DFT code", "energy_above_hull_meV_per_atom": 31, "magnetic_order": "none"}, "notes_on_the_results": {"notes": ["Within 1.5 eV of the Fermi level the density of states, per eV and atom and averaged over about 0.1 eV, is highest (1.44) at the upper end of that range. Within 1.5 eV of the Fermi level it is lowest (0.52) at −0.15 eV."]}, "run_times": {"this_property": ["Our DFT code, r²SCAN single point with density of states, 2 runs (6 atoms, 243 k-points, 1,734-point k-mesh for the density of states): 32 s each on 4 vCPUs (AMD EPYC).", "Of these, the runs added for the analysis of the shells (methods run: r²SCAN) used 2.1 vCPU-minutes.", "Of these, the runs added for the analysis of the Fermi level (methods run: r²SCAN) used 2.1 vCPU-minutes.", "A calculation may also rest on runs that weren't added for it."]}}